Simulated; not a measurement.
{"formula": "RbPbIO6", "space_group": "P6_322", "property": "surface energy and band edges", "of": {"face": "(0 0 0 1)", "termination": "half a plane of Rb, with 3 O at 2.02 Å beneath it as cut"}, "method": {"name": "r²SCAN on a slab, with HSE06 for the band edges that are marked so", "program": "dft", "known_error": "In our tests on ten faces, ionisation energies were on average 0.4 eV off in HSE06 and 0.8 in r²SCAN, and up to 1.1 and 1.7 too low (MgO), and seven faces' affinities 0.3 and 0.4 eV off on average, and up to 0.9 and 1.2; the surface energy is untested."}, "notes": ["The cut leaves half of one plane on each side, and a face that ends in a whole plane can have very different values.", "The cut breaks 11.6 Rb–O (2.90 Å) bonds per nm², for the two new faces together.", "The slab is bare and stoichiometric. A learned potential (PET-OMat) chose its cut and starting positions, from which r²SCAN relaxed it, with its middle held. A reconstruction may have been missed.", "The remaining notes are on the crystal's structure and ground state.", "The gap in r²SCAN is typically 20 to 30% too narrow, by our tests."], "structure": {"cell": {"a": 5.469, "c": 12.496}, "sites": [["Rb", "2a", 0, 0, 0], ["Pb", "2c", "1/3", "2/3", 0.25], ["I", "2d", "1/3", "2/3", 0.75], ["O", "12i", 0.039, 0.3994, 0.8387]], "relaxed_in": "r²SCAN", "starting_structure": "a calculated one from the Materials Project", "slab": {"atoms": 72, "thickness_A": 25.0, "surface_cell": {"a": 5.47, "b": 9.47, "gamma": 90.0}}}, "values": {"surface_energy_J_per_m2": 0.3, "ionisation_energy_eV": 5.36, "electron_affinity_eV": 3.31, "ionisation_energy_hse06_eV": 6.15, "electron_affinity_hse06_eV": 3.11, "gap_at_face_eV": 2.05, "tensile_surface_stress_averaged_over_directions_N_per_m": -0.2, "outer_atoms_move_out_from_slab_middle_A": {"Rb": -0.33}}, "ground_state": {"method": "r²SCAN", "program": "dft", "energy_above_hull_meV_per_atom": 33, "magnetic_order": "none"}, "notes_on_the_results": {"notes": ["The values leave out spin–orbit coupling, which takes the crystal's gap from 2.05 to 2.07 eV, and can move both band edges."]}, "run_times": {"this_property": ["The learned potential PET-OMat, first guess at the structure, which DFT may not use (18 atoms): 10 s on 4 vCPUs (AMD EPYC).", "The learned potential PET-OMat, screening and relaxations of candidate slabs, 3 runs (at most 128 atoms): from 2.9 min (1 face) to 14 min (13 faces) on 16 vCPUs, summing to 22 min.", "r²SCAN relaxation in a fixed cell, 9 runs (cell with vacuum): from 33 s (36 atoms, 6 k-points, 5 steps) to 3.8 min (90 atoms, 10 k-points, 8 steps) on 16 vCPUs, summing to 12 min.", "r²SCAN single point, 12 runs: from 17 s (54 atoms, 6 k-points, cell with vacuum) to 2.1 min (90 atoms, 50 k-points, cell with vacuum) on 16 vCPUs, summing to 10 min.", "r²SCAN single point, 3 runs: from 33 s (36 atoms, 6 k-points, cell with vacuum) to 48 s (18 atoms, 108 k-points) on 4 vCPUs (AMD EPYC), summing to 2.0 min.", "r²SCAN single point with band energies, 3 runs (12 k-points, bands at 18 k-points, cell with vacuum): from 73 s (72 atoms) to 3.4 min (90 atoms) on 16 vCPUs (AMD EPYC), summing to 6.9 min.", "r²SCAN single point with band energies, 2 runs (18 atoms, bands at 1 k-point): 10 s (32 k-points) and 12 s (50 k-points) on 4 vCPUs (AMD EPYC).", "HSE06 single point with band energies (18 atoms, 50 k-points, bands at 1 k-point): 36 s on 16 vCPUs (AMD EPYC).", "HSE06 single point, 4 runs (cell with vacuum): from 61 s (36 atoms, 6 k-points) to 4.5 min (54 atoms, 8 k-points) on 16 vCPUs (AMD EPYC), summing to 10 min.", "Together these used 17 vCPU-hours.", "These runs were for 4 cuts of its faces together."]}}